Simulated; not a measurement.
{"material": "amorphous Si₅₁Ca₄₉ oxynitride with 26% N", "nominal_atomic_percent": {"Ca": 20.97, "N": 14.87, "O": 42.33, "Si": 21.83}, "how_its_cells_were_made": "The learned potential PET-MAD-S 1.6 cooled 6 melts of about 101 atoms (starting temperature 3800 to 4200 K) at 83 to 93 K/ps, with its pressure corrected to DFT's, to 45% of their starting temperature, and then to 300 K in a few ps. VASP, in r²SCAN+rVV10 without spin, then relaxed each glass's atoms and volume at 0 K. Springs kept the hot anions from pairing. So fast a quench leaves more disorder than a real glass has, and the composition may really crystallise or unmix.", "cell": "Number 5 of 6. One cell's values scatter about the glass's.", "atoms_in_the_cell": {"Ca": 21, "N": 14, "O": 42, "Si": 21}, "structure": {"method": "A learned potential's quench, last relaxed in r²SCAN+rVV10 by our DFT code.", "cubic_cell_side_angstrom": 11.071, "positions_angstrom": {"Ca": [[3.22, 1.99, 8.88], [2.14, 7.65, 10.42], [2.84, 5.52, 7.06], [10.57, 1.57, 10.44], [0.28, 2.55, 7.15], [8.25, 4.29, 5.87], [1.09, 10.67, 5.14], [5.49, 2.19, 0.7], [4.9, 10.27, 10.02], [9.79, 10.88, 8.02], [7.45, 8.4, 1.55], [9.56, 7.93, 6.47], [2.99, 5.34, 2.11], [0.36, 5.74, 4.65], [2.18, 11.04, 1.2], [10.82, 8.48, 2.86], [4.33, 9.32, 6.41], [7.25, 7.47, 9.12], [5.05, 10.49, 3.21], [7.41, 1.06, 5.38], [9.94, 6.04, 0.41]], "N": [[5.04, 4.13, 2.63], [7.52, 10.5, 3.11], [0.47, 6.65, 7.04], [0.89, 9.5, 7.54], [0.71, 1.88, 4.86], [6.75, 9.82, 5.65], [3.27, 2.66, 4.28], [2.67, 5.5, 9.43], [7.25, 7.81, 3.76], [5.47, 5.91, 9.86], [1.16, 4.05, 3.06], [5.49, 1.64, 4.29], [6.9, 2.88, 7.33], [9.0, 2.69, 3.88]], "O": [[4.11, 3.44, 10.51], [4.28, 1.98, 6.74], [9.67, 1.03, 5.97], [1.78, 6.98, 3.16], [1.19, 3.17, 9.24], [6.39, 6.15, 1.33], [9.5, 9.78, 1.48], [5.3, 4.11, 5.47], [8.77, 1.34, 1.46], [8.8, 8.0, 10.77], [7.45, 3.6, 1.59], [10.03, 3.62, 1.37], [7.35, 0.34, 7.64], [3.96, 8.5, 4.14], [5.87, 8.33, 11.03], [1.41, 8.35, 5.2], [2.15, 9.9, 10.2], [1.13, 4.62, 0.49], [8.96, 6.38, 8.09], [10.15, 4.32, 7.1], [3.38, 11.03, 5.16], [10.23, 10.34, 10.17], [8.84, 1.82, 9.06], [4.44, 4.13, 8.01], [9.23, 6.2, 5.03], [3.36, 10.83, 8.22], [0.15, 8.09, 0.48], [2.98, 7.72, 7.23], [8.39, 9.12, 7.85], [9.4, 9.17, 4.66], [10.22, 0.32, 3.38], [1.0, 1.96, 1.08], [6.14, 1.41, 9.69], [11.01, 5.46, 9.48], [0.96, 0.78, 8.64], [7.44, 5.17, 3.58], [1.64, 4.22, 5.71], [5.84, 9.21, 8.17], [9.39, 6.7, 2.47], [3.78, 6.93, 0.78], [1.77, 9.64, 3.02], [4.39, 0.21, 1.08]], "Si": [[1.43, 8.04, 6.9], [5.34, 3.28, 6.92], [9.99, 9.07, 0.0], [1.82, 10.44, 8.65], [2.42, 8.33, 3.8], [4.02, 1.41, 5.18], [4.87, 3.24, 4.03], [7.05, 9.83, 7.3], [6.51, 4.82, 2.29], [7.29, 1.74, 8.57], [8.92, 11.05, 2.41], [8.33, 6.57, 3.73], [0.63, 3.44, 1.61], [1.68, 3.18, 4.43], [7.76, 9.29, 4.36], [10.17, 1.6, 4.5], [1.34, 4.62, 9.88], [5.27, 6.82, 0.18], [4.25, 4.8, 9.61], [10.41, 5.69, 7.91], [8.8, 2.85, 2.21]]}}, "density": {"method": "The volume that VASP's r²SCAN+rVV10 gave after the learned potential's quench.", "known_error": "It was 4% from the measured density (root mean square) in 45 oxide glasses and dense films.", "g_per_cm3": 2.81}, "thermal_conductivity": {"method": "Calculated by the harmonic theory of Allen and Feldman, in r²SCAN+rVV10 without spin, by our plane-wave PAW DFT code. That relaxed the cell's atoms again at its volume, to 0.003 eV/Å, and found its force constants by perturbation theory, at 500 eV and Γ. They were interpolated to 4×4×4 wavevectors, with the long-ranged forces of the Born charges. A mode's diffusivity sums its couplings to the others by the heat flux, and we gave that sum's delta function a Gaussian's standard deviation of 1.3 meV, which is four spacings of the lower half of the modes. The modes have Bose–Einstein statistics, and the structure is frozen at every temperature. Anharmonicity, the long free paths of sound waves, any electrons' heat and a film's interfaces are left out.", "known_error": "It usually reads low, and it failed its check on films. For about 55 bulk oxide glasses at room temperature, it gave a median 0.8 of the measured value, and 0.65 to 1.1 for eight in ten. About a quarter of those were measured as diffusivities, which we multiplied by our own heat capacities. For 19 oxide and nitride films the median was 0.8 too, but that range was 0.5 to 1.6, and it predicted the changes between one laboratory's films no better than assuming none. In–Zn and In–Ga–Zn oxides read 0.45 to 0.75, and no oxide of Hf or Zr could be checked. Other temperatures are nearly unchecked, and the cold values can be much lower still, as Si₃N₄'s was at 100 K.", "at_300_k_w_per_m_k": 0.878, "along_x_y_and_z_at_300_k_w_per_m_k": [0.848, 0.917, 0.868], "by_temperature_w_per_m_k": {"100 K": 0.472, "150 K": 0.642, "200 K": 0.751, "250 K": 0.825, "300 K": 0.878, "400 K": 0.945, "500 K": 0.985, "600 K": 1.01}}, "dielectric_response": {"method": "Perturbation theory in r²SCAN+rVV10 by our DFT code, on a shifted 2×2×2 mesh, with the ions' part from the harmonic modes at Γ. One soft mode can dominate that part in a cell.", "known_error": "These weren't themselves checked against measurements. In 356 oxide cells both constants were a median 2% above those of a method in VASP, whose static constant erred by about 25% against measured oxides. That one was 1.6 to 1.8 times too high for five of nine films with much La or Zr, and only 0.4 to 0.6 of the four highest measured constants, those of Nb₂O₅, SrTa₂O₆, LaLuO₃ and a bismuth borate.", "electronic_dielectric_constant": 3.0, "static_dielectric_constant": 10.0, "mean_born_charges_e": {"Ca": 2.33, "N": -2.19, "O": -1.92, "Si": 2.97}}, "run_times": ["r²SCAN+rVV10 relaxation, perturbation theory with a field and Allen–Feldman sums in our DFT code (98 atoms): 519 s on 16 vCPUs (AMD EPYC)."]}